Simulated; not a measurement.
{"formula": "Ti3O5", "space_group": "C2/m", "property": "surface energy and band edges", "of": {"face": "(0 1 0)", "termination": "Ti3O5, with Ti3O5 at 1.90 Å beneath it as cut"}, "method": {"name": "r²SCAN+U (U = 1.4 eV on Ti) on a slab", "program": "dft", "known_error": "Magnets with a gap are untested, and on ten faces of other crystals ionisation energies were on average 0.8 eV too low in r²SCAN and 0.4 eV off in HSE06, and up to 1.7 and 1.1 too low. No slab in those tests had a U."}, "notes": ["The slab was started in the crystal's magnetic order, and no other was tried at the face.", "The moments are sizes, for each element's outermost atoms, however deep those lie. Each is within a sphere whose radius is about 0.4 of its atom's shortest bond, so a change in that bond at the face changes the value by that alone.", "The cut breaks 12.7 Ti–O (1.95 to 1.97 Å) bonds per nm², for the two new faces together.", "The slab is bare and stoichiometric. A learned potential (PET-OMat) chose its cut and starting positions, from which r²SCAN+U relaxed it, with its middle held. A reconstruction may have been missed.", "The remaining notes are on the crystal's structure and ground state.", "A real form can lie above another if it is made at high pressure or temperature. DFT can also misrank two forms, as r²SCAN puts rutile above anatase, and hcp Co above bcc.", "r²SCAN+U can choose the wrong magnetic order, or give one to a crystal that really has none.", "A U can give moments to a compound with one d electron that really has none, as it does the metal SrVO₃, and VO₂, whose ions really pair."], "caution": "Some of these results are doubtful; see the notes after them.", "structure": {"cell": {"a": 9.949, "b": 3.808, "c": 9.506, "beta": 91.58}, "sites": [["Ti", "4i", 0.0605, 0, 0.3579], ["Ti", "4i", 0.1336, 0, 0.0479], ["Ti", "4i", 0.2144, 0, 0.7318], ["O", "4i", 0.0465, 0, 0.8462], ["O", "4i", 0.1249, 0, 0.5631], ["O", "4i", 0.2467, 0, 0.2435], ["O", "4i", 0.3187, 0, 0.9384], ["O", "4i", 0.3991, 0, 0.6583]], "relaxed_in": "r²SCAN+U (U = 1.4 eV on Ti)", "starting_structure": "a measured one from the Crystallography Open Database", "slab": {"atoms": 144, "thickness_A": 17.1, "surface_cell": {"a": 9.51, "b": 9.95, "gamma": 88.4}}}, "values": {"surface_energy_J_per_m2": 1.06, "ionisation_energy_eV": 3.88, "electron_affinity_eV": 3.23, "gap_at_face_eV": 0.65, "tensile_surface_stress_averaged_over_directions_N_per_m": 1.2, "outer_atoms_move_out_from_slab_middle_A": {"O": {"least": -0.02, "greatest": 0.34}, "Ti": -0.05}, "moment_within_spheres_of_topmost_atoms_μB": {"Ti": {"least": 0.01, "greatest": 0.65}}, "their_moment_within_spheres_in_the_crystal_μB": {"Ti": {"least": 0.01, "greatest": 0.6}}}, "ground_state": {"method": "r²SCAN+U", "program": "dft", "energy_above_hull_meV_per_atom": 24, "magnetic_order": "antiferromagnetic"}, "notes_on_the_results": {"notes": ["A calculation of the band edges in HSE06 failed.", "In the slab's middle, the orbitals that have a U started from the crystal's own filling. Near its faces they went on from a thinner slab's, which had started from that too. The free atoms were slightly shaken. Some or all of the outer Ti ions ended in another filling than the crystal's. The outer ions' other fillings weren't searched, and one may lie lower.", "The remaining notes are on the crystal's structure and ground state.", "The crystal lies 24 meV per atom above another structure of this formula, one from our own calculations in space group Cmc2_1."]}, "run_times": {"this_property": ["The learned potential PET-OMat, first guess at the structure, which DFT may not use (16 atoms): 7 s on 4 vCPUs (AMD EPYC).", "The learned potential PET-OMat, screening and relaxations of candidate slabs, 4 runs: from 50 s (at most 96 atoms, 1 face) to 4.7 min (at most 96 atoms, 15 faces) on 16 vCPUs (AMD EPYC), summing to 9.6 min.", "r²SCAN+U relaxation in a fixed cell, 9 runs (spin-polarised): from 4.9 min (16 atoms, 192 k-points, 7 steps) to 2.1 h (96 atoms, 9 k-points, cell with vacuum, 12 steps) on 16 vCPUs (AMD EPYC), summing to 5.1 h.", "r²SCAN+U relaxation in a fixed cell, 2 runs (spin-polarised, cell with vacuum): 47 min (48 atoms, 18 k-points, 11 steps) and 2.0 h (144 atoms, 9 k-points, 8 steps) on 32 vCPUs (AMD EPYC).", "r²SCAN+U single point, 13 runs (spin-polarised): from 45 s (16 atoms, 162 k-points) to 24 min (80 atoms, 24 k-points, cell with vacuum) on 16 vCPUs, summing to 68 min.", "r²SCAN+U single point, 2 runs (spin-polarised, cell with vacuum): 10 min (48 atoms, 90 k-points) and 18 min (144 atoms, 9 k-points) on 32 vCPUs (AMD EPYC).", "r²SCAN+U single point with band energies, 2 runs (spin-polarised): 36 s (16 atoms, 108 k-points, bands at 1 k-point) and 9.7 min (48 atoms, 48 k-points, bands at 46 k-points, cell with vacuum) on 16 vCPUs (AMD EPYC).", "r²SCAN+U single point with band energies (16 atoms, 60 k-points, bands at 1 k-point, spin-polarised): 59 s on 4 vCPUs (AMD EPYC).", "r²SCAN+U single point with band energies, 2 runs (spin-polarised, cell with vacuum): 15 min (80 atoms, 24 k-points, bands at 26 k-points) and 69 min (144 atoms, 9 k-points, bands at 14 k-points) on 32 vCPUs.", "HSE06 single point, 2 runs (spin-polarised): 8.3 min (16 atoms, 60 k-points) and 2.8 h (32 atoms, 20 k-points, cell with vacuum) on 16 vCPUs (AMD EPYC).", "HSE06 single point, with its SCF unconverged, 3 runs (spin-polarised, cell with vacuum): from 5.2 min (32 atoms, 20 k-points) to 13 min (48 atoms, 10 k-points) on 16 vCPUs (AMD EPYC), summing to 24 min.", "HSE06 single point, with its SCF unconverged, 2 runs (96 atoms, 4 k-points, spin-polarised, cell with vacuum): 19 to 56 min each on 32 vCPUs (AMD EPYC).", "r²SCAN+U relaxation in a fixed cell, with its SCF unconverged (48 atoms, 18 k-points, spin-polarised, cell with vacuum): 11 min on 16 vCPUs (AMD EPYC).", "Together these used 351 vCPU-hours.", "These runs were for 4 cuts of its faces together."]}}